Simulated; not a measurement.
{"formula": "C18H20N6O10", "space_group": "C2", "property": "spin–orbit splittings at the band edges", "method": {"name": "r²SCAN with spin–orbit coupling", "program": "dft", "known_error": "In our tests on 11 semiconductors with no atom heavier than tellurium, r²SCAN's split-off energies were typically 5% under the measured ones (in Carrier and Wei, arXiv:cond-mat/0403409), while its gaps are usually too narrow, and its spin splittings have had only one test against measurement (Sakano et al., arXiv:1205.3005)."}, "notes": ["The bands, and so the gap, were made self-consistent with spin–orbit coupling, with no atom moved.", "Coordinates of k are in the reciprocal axes of the conventional cell.", "The remaining notes are on the crystal's structure and ground state.", "In a crystal of molecules, the gap in r²SCAN+rVV10 was typically 35 to 45% narrower than by G₀W₀ in our tests."], "values": {"r²SCAN_gap_without_the_coupling_eV": 2.11, "r²SCAN_gap_with_the_coupling_eV": 2.11, "valence_top_at": "zone-boundary point k = (1, 0, −0.5)", "conduction_bottom_at": "zone-boundary point k = (0.5, 0.5, 0)", "valence_spin_splitting_meV": 0, "valence_spin_splitting_coefficient_α_eV_Å": "under 0.05", "conduction_spin_splitting_meV": 0, "conduction_spin_splitting_coefficient_α_eV_Å": "under 0.05"}, "structure": {"cell": {"a": 15.534, "b": 4.926, "c": 14.361, "beta": 116.45}, "sites": [["C", "4c", 0.0148, 0, 0.0597], ["C", "4c", 0.0224, 0.7002, 0.7391], ["C", "4c", 0.0288, 0.096, 0.6423], ["C", "4c", 0.0688, 0.1378, 0.3921], ["C", "4c", 0.0751, 0.7371, 0.2961], ["C", "4c", 0.0757, 0.8803, 0.7096], ["C", "4c", 0.1188, 0.9597, 0.3591], ["C", "4c", 0.122, 0.9521, 0.1144], ["C", "4c", 0.179, 0.8578, 0.7486], ["H", "4c", 0.0184, 0.8195, 0.9251], ["H", "4c", 0.0577, 0.5324, 0.7906], ["H", "4c", 0.0703, 0.2331, 0.619], ["H", "4c", 0.0783, 0.2493, 0.9273], ["H", "4c", 0.106, 0.3044, 0.4432], ["H", "4c", 0.1171, 0.5997, 0.2741], ["H", "4c", 0.1452, 0.361, 0.1472], ["H", "4c", 0.2094, 0.3451, 0.893], ["H", "4c", 0.2155, 1.023, 0.7303], ["H", "4c", 0.2378, 0.124, 0.9777], ["O", "4c", 0.0087, 0.2417, 0.9057], ["O", "4c", 0.1562, 0.7269, 0.1143], ["O", "4c", 0.1994, 0.2892, 0.9527], ["O", "4c", 0.2328, 0.3309, 0.6259], ["O", "4c", 0.2463, 0.7317, 0.5723], ["N", "4c", 0.1764, 0.1727, 0.1586], ["N", "4c", 0.2201, 1.0104, 0.3895], ["N", "4c", 0.226, 0.6541, 0.8039]], "relaxed_in": "r²SCAN+rVV10", "starting_structure": "a measured one from the Crystallography Open Database"}, "ground_state": {"method": "r²SCAN+rVV10", "program": "dft", "energy_above_hull_meV_per_atom": 353, "magnetic_order": "none"}, "notes_on_the_results": {"notes": ["Without the coupling, the valence edge at the zone-boundary point k = (1, 0, −0.5) has three levels within 239 meV. With it, the second pair of levels there lies 112 meV lower than the first, and the third 239 meV lower. The closest fit to one threefold level has a split-off energy of 2.7 meV. That doesn't count as a value, since unrelated levels can fit so small an energy by chance.", "Without the coupling, the conduction edge isn't a threefold level that lies clear of the other bands, so it gets no split-off energy.", "Spins at the valence edge: the band's two branches lie within 1 meV of each other. Near the zone-boundary point k = (1, 0, −0.5) they have no splitting that is linear in k, or one with a coefficient under 0.05 eV Å. The fit gives about 0.010, which is too small to be resolved here.", "Spins at the conduction edge: the band's two branches lie within 1 meV of each other. Near the zone-boundary point k = (0.5, 0.5, 0) they have no splitting that is linear in k, or one with a coefficient under 0.05 eV Å.", "The remaining notes are on the crystal's structure and ground state.", "Its volume ends 9% smaller and its cell's c ends 6% shorter than in the measured structure from which it began. The calculation leaves out thermal and zero-point expansion."]}, "run_times": {"this_property": ["r²SCAN single point, 2 runs (54 atoms): 9 s (25 k-points) and 31 s (120 k-points) on 16 vCPUs (Intel Xeon).", "r²SCAN single point with band energies, 2 runs (54 atoms, 25 k-points): 53 s (bands at 78 k-points) and 60 s (bands at 82 k-points) on 16 vCPUs (Intel Xeon).", "r²SCAN+SOC single point with band energies (54 atoms, 25 k-points, with a search for the band edges over many further k-points): 2.4 min on 16 vCPUs (Intel Xeon).", "Together these used 79 vCPU-minutes."]}}